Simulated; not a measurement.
{"formula": "BaTiO3", "space_group": "P4mm", "property": "relaxed structure and ground state", "method": {"name": "PBE+D3", "program": "dft", "in_general": "The crystal is relaxed with density functional theory in a plane-wave PAW code, using PBE+D3, with spin. That is PBE, a GGA functional, with the D3(BJ) correction for dispersion forces. DFT starts from a learned potential's guess (PET-MAD or PET-OMat) where that lies near the starting structure, and from the starting structure too where the guess goes far. A few collinear magnetic orders are tried wherever a moment survives, and the relaxation keeps the starting symmetry unless such an order lowers it. All this is at 0 K, for perfectly ordered crystals, without zero-point energy, spin–orbit coupling or a Hubbard U."}, "values": {"volume_Å3_per_atom": 12.93, "density_g_per_cm3": 5.99, "formation_energy_eV_per_atom": -3.19, "band_gap_eV": 1.87, "least_direct_gap_eV": 2.3, "magnetic_order": "none"}, "structure": {"cell": {"a": 3.973, "c": 4.094}, "sites": [["Ba", "1a", 0, 0, 0], ["Ti", "1b", 0.5, 0.5, 0.4831], ["O", "1b", 0.5, 0.5, 0.0353], ["O", "2c", 0.5, 0, 0.522]], "relaxed_in": "PBE+D3", "starting_structure": "a measured one from the Crystallography Open Database", "before_relaxation": {"space_group": "P4mm", "cell": {"a": 3.99, "c": 4.023}, "sites": [["Ba", "1a", 0, 0, 0], ["Ti", "1b", 0.5, 0.5, 0.478], ["O", "1b", 0.5, 0.5, 0.021], ["O", "2c", 0.5, 0, 0.512]]}}, "measured": ["Measured at 298 K: a = 3.990 Å and c = 4.023 Å (Aimi et al., Journal of the Ceramic Society of Japan, 2020; COD 1559964). The relaxed volume is 0.9% larger. In the measured cell, the relaxed fractional coordinates put every atom within 0.04 Å of its measured place."], "notes_on_the_results": {"notes": ["Relaxed BaTiO₃: space group P4mm, 5 atoms in the primitive cell, 12.93 Å³ per atom, 5.99 g/cm³", "Neighbours: Ba has 12 O (4 at 2.79, 4 at 2.81 and 4 at 2.92 Å) [BaO₁₂ cuboctahedron]. Ti has 6 O (1 at 1.83, 4 at 1.99 and 1 at 2.26 Å) [TiO₆ octahedron, uneven bonds, angles 85 to 95°]. O1 has 2 Ti at 1.83 and 2.26 Å (180° apart) and 4 Ba at 2.81 Å. O2 has 2 Ti at 1.99 Å (171° apart) and 4 Ba (2 at 2.79 and 2 at 2.92 Å). The shortest Ba–Ti distance is 3.44 Å, Ba–Ba 3.97 Å and Ti–Ti 3.97 Å.", "Formation energy: −3.190 eV per atom, from bcc Ba (space group Im-3m), ω-Ti (space group P6/mmm; PBE+D3 puts this form 15 meV per atom lower than hcp Ti) and O₂ molecules.", "Magnetism: no moments survive from a start with parallel spins.", "Band gap (PBE+D3): 1.87 eV, indirect, from A to Γ. The least direct gap is 2.30 eV, at Γ."]}, "run_times": {"this_calculation": ["PBE+D3 single point (5 atoms, 128 k-points, spin-polarised): 3 s on 4 vCPUs (AMD EPYC).", "PBE+D3 relaxation, 3 runs (5 atoms): from 2 s (128 k-points, 2 steps) to 8 s (588 k-points, 4 steps) on 4 vCPUs (AMD EPYC), summing to 17 s.", "PBE+D3 single point with band energies, 2 runs (5 atoms, 128 k-points): 1 s (bands at 6 k-points) and 3 s (bands at 91 k-points) on 4 vCPUs (AMD EPYC).", "s-dftd3, D3 dispersion energies at several volumes (5 atoms): 1 s on 4 vCPUs (Intel Xeon).", "Together these used 1.7 vCPU-minutes."]}}